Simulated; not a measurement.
{"formula": "AgCoF3", "space_group": "P-1", "property": "electronic permittivity and Born charges", "method": {"name": "HSE06 perturbation theory, with the ions held, on the structure from r²SCAN+U (U = 2.3 eV on Co), in its magnetic order and averaged over that order's domains", "program": "dft", "known_error": "In our tests of HSE06 on 15 magnetic insulators, beside four in which it gave no value or didn't finish, the electronic permittivity was typically 6% from the measured one, and no crystal's mean error was much over 10%, except in two compounds of Eu, whose values were 20 and 51% too high."}, "notes": ["The indices and the reflectance, at normal incidence, hold well below the gap and above the vibrations, and the polarisability is by Clausius and Mossotti's relation. A single permittivity is a mean over directions, and the single index and the reflectance follow from the mean electronic permittivity. The principal indices are listed lowest first, and the birefringence is their spread.", "Tensors have x along a and y in the plane of a and b, and a Born tensor is that of the atom at its site's listed position, with a row for each direction of the field. An element's sites are numbered in the structure's order.", "The structure's stability wasn't tested in HSE06.", "The remaining notes are on the crystal's structure and ground state.", "The crystal's structure is within 0.1 Å of space group R-3.", "In our tests on five chlorides and bromides, the gap in r²SCAN with a U was up to 1.5 eV too narrow. We have tested no fluoride, whose gap may be several eV too narrow.", "r²SCAN+U can choose the wrong magnetic order, or give one to a crystal that really has none.", "With a U, an order of the d orbitals can distort a crystal far more than it really does."], "caution": "The crystal's structure or ground state is in some doubt; see the notes after the results.", "structure": {"cell": {"a": 5.379, "b": 5.397, "c": 6.305, "alpha": 65.3, "beta": 65.14, "gamma": 60.15}, "sites": [["Ag", "2i", 0.1412, 0.1459, 0.0667], ["Co", "2i", 0.338, 0.337, 0.4862], ["F", "2i", 0.0608, 0.6977, 0.2939], ["F", "2i", 0.3084, 0.5432, 0.7109], ["F", "2i", 0.4595, 0.0609, 0.2875]], "relaxed_in": "r²SCAN+U (U = 2.3 eV on Co)", "starting_structure": "a calculated one from the Alexandria database"}, "values": {"electronic_permittivity": 2.57, "refractive_index": 1.6, "principal_refractive_indices": [1.602, 1.605, 1.606], "birefringence": 0.005, "reflectance_below_the_gap": 0.054, "electronic_polarisability_Å3_per_formula_unit": 5.71, "electronic_permittivity_tensor": [[2.57, 0.01, 0], [0.01, 2.57, 0], [0, 0, 2.58]], "born_charges_e": [{"site": "Ag", "mean": 1.37, "tensor": [[1.31, 0.02, -0.01], [-0.04, 1.3, 0], [-0.01, 0, 1.5]]}, {"site": "Co", "mean": 2.23, "tensor": [[2.29, -0.05, 0.01], [0.03, 2.28, 0.02], [0, 0.02, 2.12]]}, {"site": "F1", "mean": -1.2, "tensor": [[-1.3, 0.12, 0.02], [0.11, -1.1, 0.33], [0.06, 0.34, -1.21]]}, {"site": "F2", "mean": -1.2, "tensor": [[-1.25, -0.14, 0.3], [-0.15, -1.14, -0.19], [0.25, -0.22, -1.2]]}, {"site": "F3", "mean": -1.2, "tensor": [[-1.05, 0.04, -0.31], [0.04, -1.34, -0.17], [-0.3, -0.14, -1.2]]}]}, "ground_state": {"method": "r²SCAN+U", "program": "dft", "energy_above_hull_meV_per_atom": 40, "magnetic_order": "ferromagnetic", "kind_of_order_is_decided_in_this_method": false}, "notes_on_the_results": {"notes": ["The remaining notes are on the crystal's structure and ground state.", "The crystal's relaxation began in space group R-3 with 10 atoms in the primitive cell, and didn't keep that symmetry.", "The crystal lies 40 meV per atom above another structure of this formula, one from our own calculations in space group C2/c.", "The magnetic order is undecided, since the lowest states are too close to rank with confidence.", "The gap depends on the order: in r²SCAN+U and on the same k-points, another state, with opposed spins and no net moment, has a gap that is 0.12 eV wider."]}, "run_times": {"this_property": ["HSE06 single point (10 atoms, 48 k-points, spin-polarised): 5.9 min on 16 vCPUs (Intel Xeon).", "HSE06 DFPT permittivity and Born charges with their ground state (10 atoms, 48 k-points, further k-points of its own for the field's response, spin-polarised): 26 min on 16 vCPUs (Intel Xeon).", "Together these used 8.4 vCPU-hours."]}}